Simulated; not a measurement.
{"material": "CrGe on diamond(001)", "family": "contacts to diamond", "design": {"semiconductor": "diamond", "face": "(001)", "contact": "CrGe", "termination": null}, "method": "Our DFT code. The contact is strained by up to 7% to fit the semiconductor's face, in up to eight orientations. For each, the learned potential PET-MAD searches where the two crystals end and how their outer atoms lie. Cells are ranked by its interface energy plus its energy for straining 1 nm of the contact. The lowest four, of those within 0.4 J/m² of the lowest, are relaxed in r²SCAN with PAW at 480 eV. Each alternates semiconductor and contact, with no vacuum and two interfaces, which are searched separately. Unless the face is polar, its barrier is the mean of the two. The electrostatic potential in the semiconductor's middle places the bulk's HSE06 band edges against r²SCAN's Fermi level, and the result is the mean over the cells. A cell's k-mesh is shifted to leave out the zone's centre and its other high-symmetry points, so that r²SCAN's narrow gap holds the Fermi level back less. VASP supplied the edges' small steps from the k-mesh to the true extrema, and the valence edge's rise by spin–orbit coupling.", "check_against_measurements": {"summary": "This method failed its comparison with measurements on such contacts. Against published hole barriers of 38 contacts on bare or terminated diamond, it was 0.62 eV off (root mean square), and 0.31 eV too high on average. The difference between two contacts or terminations was 0.66 eV off, which ties with the 0.67 eV of predicting none. Compounds and interface energies are unchecked. That comparison came before terminated faces were made to keep their order, and a rerun of most of those cases was no better. The calculated gap is 5.30 eV, against a measured 5.47 (as quoted by Baumann and Nemanich, Journal of Applied Physics 83, 2072, 1998). So these values are this method's, and aren't known to be a real contact's.", "properties": {}}, "no_result": "1 of its 1 cells gave no result, as their electrons didn't reach self-consistency, their distances or energies were impossible, or their runs were lost.", "run_times": ["structure search with the learned potential PET-MAD (116 atoms): 501 s on 16 vCPUs (AMD EPYC)."]}